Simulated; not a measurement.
{"formula": "Y5AuZn4", "space_group": "P4/mmm", "property": "plasma frequency and Fermi velocity", "method": {"name": "r²SCAN", "program": "The DFT code and BoltzTraP2 26.3.1", "known_error": "In our tests on 28 metals, its plasma frequencies missed the measured ones by 13% in the median and were mostly too high, most of all in the magnets Fe and FeSn, at 1.7 and 2.6 times the measured."}, "notes": ["BoltzTraP2 interpolated the bands from 588 irreducible k-points. The sums over the Fermi surface are at 300 K, without spin–orbit coupling. The plasma frequency is Drude's, unscreened. All electrons are taken to have one mean free path λ, which isn't calculated. Correlations that make electrons heavier are left out."], "values": {"plasma_frequency_eV": 3.66, "rms_fermi_velocity_1e5_m_per_s": 3.76, "resistivity_times_mean_free_path_1e-16_ohm_m2": 15.1, "lowest_plasma_frequency_eV": 3.09, "highest_plasma_frequency_eV": 3.92, "resistivity_times_mean_free_path_along_best_axis_1e-16_ohm_m2": 13.5, "resistivity_times_mean_free_path_along_worst_axis_1e-16_ohm_m2": 20.2}, "structure": {"cell": {"a": 3.572, "c": 17.803}, "sites": [["Y", "1a", 0, 0, 0], ["Y", "2g", 0, 0, 0.2001], ["Y", "2g", 0, 0, 0.3998], ["Au", "1d", 0.5, 0.5, 0.5], ["Zn", "2h", 0.5, 0.5, 0.1007], ["Zn", "2h", 0.5, 0.5, 0.2973]], "relaxed_in": "r²SCAN", "starting_structure": "a calculated one from the Alexandria database"}, "ground_state": {"method": "r²SCAN", "program": "dft", "energy_above_hull_meV_per_atom": 6, "magnetic_order": "none"}, "notes_on_the_results": {"notes": ["The plasma frequency is 3.92 eV in the ab plane and 3.09 along c, with a root mean square of 3.66. On their own k-mesh, these sums have 0.82 states per eV and atom at the Fermi level.", "The resistivity times λ is 13.5 × 10⁻¹⁶ Ω m² in the ab plane and 20.2 along c, with a harmonic mean of 15.1."]}, "run_times": {"this_property": ["r²SCAN single point with band energies (10 atoms, 256 k-points, bands at 45 k-points): 24 s on 4 vCPUs (AMD EPYC).", "r²SCAN single point with band energies, 6 runs (10 atoms, 256 k-points): from 10 s (bands at 108 k-points) to 17 s (bands at 588 k-points) on 16 vCPUs (AMD EPYC), summing to 88 s.", "BoltzTraP2, band interpolation and Boltzmann transport, 4 runs (10 atoms): from 5 s (9 bands, 45 irreducible k-points) to 8 s (11 bands, 588 irreducible k-points) on 4 vCPUs (AMD EPYC), summing to 23 s.", "Together these used 27 vCPU-minutes."]}}